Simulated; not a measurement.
{"formula": "RaGdCuO2(BO3)", "space_group": "P4bm", "property": "refractive index and optical absorption", "method": {"name": "r²SCAN by independent particles, moved to HSE06's gap, without excitons, local fields, phonons or spin–orbit coupling", "program": "dft", "known_error": "We have no test on magnets, and in our tests on 54 other crystals with direct gaps over 1.2 eV, it missed the refractive index measured below the gap by 3% on average."}, "notes": ["The onsets share the error of HSE06's gap. In our tests on 44 magnetic insulators of 3d metals, HSE06 missed the measured gap, mostly an edge of absorption, by 0.7 eV on average, and was usually too wide.", "The remaining notes are on the crystal's structure and ground state.", "Nearly all the compounds of Ra from which the hull is built are copies of like elements' compounds, so a missing competing phase is likelier than usual.", "r²SCAN can choose the wrong magnetic order, or give one to a crystal that really has none."], "caution": "Some of these results are doubtful; see the notes after them.", "values": {"refractive_index_at_long_wavelengths": 2.06, "electronic_permittivity": 4.23, "refractive_index_at_589_nm": 2.15, "refractive_index_at_589_nm_by_polarisation": {"across c": 2.27, "along c": 1.89}, "birefringence_at_long_wavelengths": 0.281, "birefringence_at_589_nm": 0.392, "abbe_number": 12, "onset_of_direct_absorption_at_1_per_μm_eV": 3.55, "onset_above_band_gap_eV": 0.75, "onset_of_direct_absorption_at_10_per_μm_eV": 3.55, "direct_absorption_at_589_nm_per_μm": 0, "efficiency_of_an_ideal_solar_cell_0.5_μm_thick_by_direct_absorption_percent": 0.8}, "structure": {"cell": {"a": 5.502, "c": 7.621}, "sites": [["Ra", "2a", 0, 0, 0], ["Gd", "2a", 0, 0, 0.4941], ["Cu", "2b", 0.5, 0, 0.2883], ["B", "2b", 0.5, 0, 0.7462], ["O", "2b", 0.5, 0, 0.9278], ["O", "4c", 0.1557, 0.6557, 0.6588], ["O", "4c", 0.253, 0.753, 0.2988]], "relaxed_in": "r²SCAN", "starting_structure": "a guess, made by putting other elements into another crystal's structure, with its cell estimated from like compounds, by learned potentials and a fit to DFT's volumes"}, "ground_state": {"method": "r²SCAN", "program": "dft", "energy_above_hull_meV_per_atom": 0, "magnetic_order": "antiferromagnetic", "kind_of_order_is_decided_in_this_method": false}, "notes_on_the_results": {"notes": ["Every transition is moved up by 2.20 eV, which makes the least direct gap 3.55 eV, as in HSE06. The band gap in HSE06 is 2.80 eV, and without phonons nothing is absorbed between the two.", "The transition across r²SCAN's least direct gap, at X, is allowed: its Kane energy 2|p|²/m is 1.62 eV, as a mean over polarisations (2.4 across c and 0.00 along c).", "Some polarisation reaches 1 per μm at 3.55 eV, and at 4.61 eV all of them do, a spread of 1.06 eV. By axis, it is first reached at 3.55 eV across c and 4.61 eV along c.", "Up to 11 eV, the mean ε₂, smoothed by 0.1 eV, has peaks of 8.9 at 3.7 eV and 1.2 at 4.6 eV.", "Sunlight (AM1.5G) offers 3.1 mA/cm² above the band gap of 2.80 eV, of which a film 500 nm thick on a mirror, with no reflection at its front, absorbs 0.4 by direct transitions. With only the radiative loss of a perfect absorber with that gap, a film's efficiency would be 0.8%. With so indirect a gap a real film also absorbs with a phonon's help, as silicon does, and could be far more efficient. That is as uncertain as the absorption near the edge.", "The shift exceeds the gap that it corrects, so the strength of the absorption near the edge is uncertain. Where that absorption is strong, the index is uncertain too, even at long wavelengths. In a magnet one shift for all transitions is crude, and those within an ion's own shell, which colour many such crystals, are missing. Local fields, which are strong in a molecule or a molecular ion, would lower the index most along its bonds, and can halve the birefringence. r²SCAN misplaces the f levels of Gd, so the transitions from or to them are unreliable.", "The order of its spins splits polarisations that the given structure makes alike, so the spread of the onsets is unsure, and the birefringence may owe something to that order.", "The remaining notes are on the crystal's structure and ground state.", "The magnetic order is undecided, since the lowest states are too close to rank with confidence.", "Without a U, the gap in r²SCAN of a compound with moments on an open d shell can be several times too narrow."]}, "run_times": {"this_property": ["HSE06 single point with band energies (18 atoms, 32 k-points, bands at 2 k-points, spin-polarised): 81 s on 32 vCPUs (Intel Xeon).", "r²SCAN single point with independent-particle optics, 2 runs (18 atoms, 245 k-points, spin-polarised): 79 s (1 k-point for the optics, 58 empty bands) and 18 min (86 empty bands, k·p interpolation between the k-points) on 16 vCPUs (AMD EPYC).", "Together these used 5.9 vCPU-hours."]}}